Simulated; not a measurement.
{"formula": "HfTi4N6", "space_group": "Cmcm", "property": "optical response and colour of a metal", "method": {"name": "r²SCAN", "program": "dft", "known_error": "In our tests on 21 metals, its reflectance near 633 nm missed the measured one by 4 percentage points in the median, but by 19 to 28 in copper, TiN and AuAl₂, and in an earlier test by 38 in VN."}, "notes": ["The spectrum is that of independent particles, without local fields or spin–orbit coupling. The free electrons' damping isn't calculated, but taken as 0.1 eV. The transitions between bands are smeared by 0.1 eV, and their lifetimes, which would smooth peaks and dips, are left out.", "A reflectance is a flat surface's at normal incidence, and the colour is that of its mirror reflection in daylight. They and ε are means over polarisations. The film is free-standing and has that mean ε, and the sunlight is AM1.5G. The sphere is far smaller than the wavelength, and a value for a range is a mean over photon energy. The dip is the lowest clear local minimum from 390 to 750 nm, and its place is only rough.", "The lowest plasmon is taken as the first energy at which ε₁ rises through zero with an ε₂ under 2, or under 5 if that zero is sharp. The strongest peak of energy loss can lie far higher. Over 8 eV ε₁ often grazes zero, so the plasmon can be many eV wide, and another zero could have counted. Its energy hasn't been tested against measurement."], "values": {"unscreened_plasma_energy_of_free_electrons_eV": 3.17, "least_unscreened_plasma_energy_over_polarisations_eV": 1.59, "polarisation_of_plasmon_and_onset": "along a", "lowest_plasmon_eV": 13.24, "interband_onset_eV": null, "reflectance_percent": {"450 nm": 34, "550 nm": 27, "633 nm": 19, "650 nm": 17}, "permittivity_at_633_nm": {"ε1": 5.4, "ε2": 2.5}, "dip_in_reflectance": {"wavelength_nm": 690, "reflectance_percent": 16}, "interband_ε2": {"0.5 eV": 22, "0.75 eV": 18, "1 eV": 16, "1.25 eV": 14, "1.5 eV": 5.8, "2 eV": 2.3, "3 eV": 8.1, "5 eV": 9.3}, "colour_CIELAB": {"L*": 58, "a*": -8, "b*": -11, "C*": 13}, "sunlight_absorbed_by_an_opaque_piece_percent": 59, "daylight_through_a_10_nm_film_percent": 63, "width_of_hyperbolic_range_eV": 0.05, "absorption_of_a_small_sphere_in_water_um2_per_um3": {"400 to 700 nm": 8.2, "700 to 1350 nm": 15}, "mean_interband_ε2_from_800_to_2500_nm": 15}, "structure": {"cell": {"a": 2.962, "b": 9.829, "c": 15.168}, "sites": [["Hf", "4c", 0, 0.1491, 0.25], ["Ti", "8f", 0, 0.103, 0.6335], ["Ti", "8f", 0, 0.3654, 0.5459], ["N", "4a", 0, 0, 0], ["N", "4c", 0, 0.8091, 0.25], ["N", "8f", 0, 0.2691, 0.0852], ["N", "8f", 0, 0.4592, 0.6634]], "relaxed_in": "r²SCAN", "starting_structure": "a calculated one from the Alexandria database"}, "ground_state": {"method": "r²SCAN", "program": "dft", "energy_above_hull_meV_per_atom": 11, "magnetic_order": "none"}, "notes_on_the_results": {"notes": ["The free electrons' plasma energy is 3.17 eV (4.3 along a, 3.0 along b and 1.6 along c). The plasmon is given for light polarised along a, where the crystal conducts best. That polarisation's ε₁ first rises through zero at 1.71 eV, but with an ε₂ of 3.1 that is too damped to count as a plasmon. With such a loss a zero counts only if its width is under a fifth of its energy, and this one's width is 0.36 eV. The lowest zero that is sharp, or has little loss, is the plasmon at 13.24 eV. By axis, the lowest plasmons are: none under 8 eV (a zero at 1.71 eV is too damped) along a, 1.64 eV (a zero at 0.66 eV is too damped) along b and none under 8 eV (a zero at 0.35 eV is too damped) along c.", "Up to 8 eV, the mean ε₂ of the transitions between bands has a local peak of 11 at 6.3 eV. For light polarised along a, the ε₂ of the transitions between bands is already over 1 at 0.3 eV, the lowest energy that is looked at, so no onset is given. A clear window, in which it stays under 1 just above the plasmon, is looked for only where the plasmon lies under 5 eV.", "At 633 nm, depending on the polarisation, it reflects 16% along a, 19% along b and 21% along c, a contrast of 6 points by the unrounded values.", "Between 0.5 and 5 eV, a small sphere of it in water absorbs with its most prominent peak at 1.56 eV, where its cross-section for each volume is 33 μm² per μm³ and ε is −2.8 + 4.1i for the polarisation that absorbs most. The sphere's plasmon needs ε₁ near −3.5 and a small ε₂.", "From 1.00 eV to 1.05 eV the crystal is hyperbolic: ε₁ is negative for one polarisation and positive for another, and in both larger in size than ε₂. The loss matters least at 1.03 eV, where ε is −15 + 14i along a, −10 + 23i along b and 15 + 14i along c. Its lower end is set by the negative ε₁, and just beyond it ε is −15 + 15i along a. Its upper end is set by the positive ε₁, and just beyond it ε is 15 + 16i along c."]}, "run_times": {"this_property": ["r²SCAN single point with independent-particle optics (22 atoms, 300 k-points, 125 empty bands): 17 min on 16 vCPUs (AMD EPYC)."]}}